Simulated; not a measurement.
{"property": "capture of carriers at a defect's level", "host": "wurtzite AlN", "formula": "AlN", "space_group": "P6_3mc", "defect": "Li on a site of Al next to Y on a site of Al", "symbol": "Li_Al–Y_Al", "level": "(-1/-2)", "series": ["Capture at the levels of Li_Al–Y_Al in wurtzite AlN", "Capture at the (-1/-2) level of Li_Al in wurtzite AlN, alone and with a neighbouring defect", "Capture at the (-1/-2) level of Y_Al in wurtzite AlN, alone and with a neighbouring defect"], "method": "Every value is calculated by DFT, and not measured, in our plane-wave PAW DFT code. Each is under its method's name: the screened hybrid HSE06; DD-r²SCAN, which is r²SCAN with a share of 1/ε∞ = 0.236 of unscreened exact exchange; the middle-range hybrid HISS; or plain r²SCAN, whose gap is too narrow. The cell has 160 sites, on r²SCAN's lattice, with one mean-value k-point and smooth cutoffs centred on 480 eV (HSE06 and HISS) and 510 eV (DD-r²SCAN and r²SCAN). Each charge's start came from a search of many sites, shapes and spins in r²SCAN and HSE06, on an earlier build. HSE06 relaxed those starts. To find two states that a downhill path joins, one charge's structure is then given the other charge and relaxed. Each method relaxed both states at those spins, and followed each along the line through the minima, with closed shells kept unpolarised. Lower electronic states were searched for at both minima's structures, and not at the other points. The points take a looser SCF tolerance than the default, which moved a test's energy by under 0.2 meV. Where the carrier leaves its orbital on the defect, the difference of the two curves is extended as a straight line. Levels have Kumagai and Oba's correction (Phys. Rev. B 89, 195205), and count from that method's own band edges. The ions beyond the cell are added, as a second vibration that a point charge displaces, to the relaxation energies, Huang–Rhys factors, light, barriers and cross-sections. Cross-sections follow Alkauskas, Yan and Van de Walle (Phys. Rev. B 90, 075202), on each method's anharmonic curves. All take HSE06's electron–phonon coupling with the bands within 26 meV of the edge, uncorrected for the cell's charge, and a point charge's Sommerfeld factor at HSE06's harmonic mean mass. That analysis is by our own code. There is no spin–orbit coupling, dispersion term, vibrational entropy or narrowing of the gap by vibrations.", "lab_check": {"result": "This kind missed most of the marks that were set before it was compared with measurements. Only its levels passed. The figures are HSE06's, mostly for Si, Ge and GaN, and no gate oxide or silicon nitride was checked.", "levels": "Passed in HSE06 and DD-r²SCAN, and missed in the other two. 55 of 57 were found, and missed by 0.13 eV on average (10% of the gap), and by up to 0.67. DD-r²SCAN's missed by 0.13, HISS's by 0.18 and r²SCAN's by 0.28. Differences within a host missed by 0.14 eV, which is 90% of their mean size, though those over 0.2 eV had the right sign in 93% of pairs. The only three in oxides (Ga₂O₃ and ZnO) were all about 0.4 eV too shallow (34 to 71% of their depth). HSE06's gaps of GaN and AlN are 8% too narrow, and the other hybrids' 5 to 16% too wide. Oxides' gaps may be further off.", "relaxation_energies": "Missed. 20 were too large by 0.17 eV on average (53% of the measured mean), as an offset and not a factor, and the other hybrids' were larger still. In GaN about 0.07 eV of that comes from how the measured ones are defined. Changes within a host were good to 28%, and those over 0.1 eV had the right sign in 96% of pairs. Ten phonon energies were 37% too low, largely as they leave out the ions beyond the cell.", "light": "Missed. All 16 energies were too low, by 0.45 eV on average (17%; DD-r²SCAN's missed by 12% and HISS's by 11%) and by up to 1.3 in ZnO, though changes over 0.2 eV within a host all had the right sign. Ten widths in GaN were within 11% on average, but their order was unreliable.", "cross_sections": "Missed badly. 30 of 44 got a value. The 16 that release under three times their relaxation energy were off by a median factor of 10, and by up to 10⁵. The other 14 were off by a median factor of about 6,000, and by up to 10¹⁰ or more, nearly all too low, as were all 7 at attractive centres.", "barriers": "Missed. The cross-sections' own had a value for only 11, which missed by 0.02 eV on average, or as much as their size. Of the 16 classical barriers on the curves, 8 were under 0.1 eV, and the rest were 0.12 to 2.3 eV. So a high barrier or a small cross-section here doesn't show that the real capture is slow."}, "known_error": "A random sample, of 69 levels of 25 defects, was repeated in HSE06 in a cell about twice as large, at one k-point. In gaps over 2 eV the levels moved by 0.3% of the gap on average, the relaxation energies by 1.5% of their mean and the barriers by 5% of theirs. In narrower gaps those were 1.3%, 7% and 27%, the last mostly in a few cases. Cross-sections typically moved under twofold, but at worst by over 10⁵ (in Ge). By the later, fuller set of those repeats, about one in nine distances between the minima, and one in seven Huang–Rhys factors, moved by 10% or more. Searching 26 crossings in all coordinates changed their barriers by about 20% of their mean, and lowered 5 by over 0.1 eV. In a small cell, VASP's HSE06 repeated 172 sums of the two relaxation energies to 0.3% of their mean in the wider gaps, and to 0.5% in the narrower. In one more it ended in another electronic state, and was 55% higher. A barrier that rests on an extended curve is rough. Searching 61 defects again, with three times the random moves, found a lower state at 7 of their 183 stable charges (4%).", "definitions": "Q is the mass-weighted distance along the straight line from the higher charge's minimum (x = 0) to the lower's (x = 1). A charge's relaxation energy is its energy at the other's structure above its own minimum. Its phonon energy is from the cell's curvature along Q about that minimum, and its Huang–Rhys factor counts the phonons in its relaxation. A barrier on the curves is the least classical energy at which the two states meet, with the carrier at its band's edge. Tunnelling or a crossing off the line can make a real activation energy far lower, and a repulsive centre's field adds to it. Marcus's is (released − λ)²/4λ, for the mean relaxation energy λ, where the two are within twofold. A capture is inverted if it releases more than the final charge's relaxation energy. Light's energies are vertical ones, between the level and that band's edge. They're given where they lie in the gap and both charges keep the carrier on the defect, and don't show that it glows. A width is at half height, for a Gaussian. It takes one vibration along the line for all those in the cell, and so is narrower than they would give wherever soft and stiff ones both take part. A cross-section is for direct capture by many phonons alone, into one final structure, and is the coefficient over √(3kT/m), with the density-of-states mass. It leaves out capture through excited or hydrogen-like states, other vibrations, Auger capture and light, so a real one can be far larger. The carrier is taken to be in its band, though many oxides trap holes by themselves. A host's atom between the sites, with an empty site beside it, has sometimes just swung aside by about 1 Å, with its bonds whole. A small v is a vacancy.", "band_gap_eV": {"HSE06": 5.59, "DD-r²SCAN": 6.65, "HISS": 6.62, "r²SCAN": 4.91}, "level_above_valence_band_eV": {"HSE06": 1.9, "DD-r²SCAN": 2.44, "HISS": 2.36, "r²SCAN": 1.47}, "distance_between_the_minima_u½Å": {"HSE06": 1.2, "DD-r²SCAN": 1.21, "HISS": 1.22, "r²SCAN": 1.15}, "longest_move_of_an_atom_Å": {"HSE06": 0.2, "DD-r²SCAN": 0.2, "HISS": 0.21, "r²SCAN": 0.17}, "part_of_each_relaxation_energy_from_ions_beyond_the_cell_eV": 0.2, "states": [{"charge": -1, "net_spin_μB": 1, "structure_in_HSE06": "One Li lies on a 4-fold site of Al, with 4 N at 1.95 to 2.18 Å. One Y lies on a 4-fold site of Al, with 5 N at 2.15 to 2.70 Å. Those two atoms are 3.01 Å apart.", "relaxation_energy_eV": {"HSE06": 0.66, "DD-r²SCAN": 0.75, "HISS": 0.83, "r²SCAN": 0.52}, "phonon_energy_meV": {"HSE06": 53, "DD-r²SCAN": 56, "HISS": 59, "r²SCAN": 46}, "Huang_Rhys_factor": {"HSE06": 11.0, "DD-r²SCAN": 12.0, "HISS": 12.0, "r²SCAN": 8.6}}, {"charge": -2, "net_spin_μB": 0, "structure_in_HSE06": "One Li lies on a 4-fold site of Al, with 4 N at 1.98 to 2.12 Å. One Y lies on a 4-fold site of Al, with 5 N at 2.08 to 2.74 Å. Those two atoms are 2.95 Å apart.", "relaxation_energy_eV": {"HSE06": 0.74, "DD-r²SCAN": 0.81, "HISS": 0.88, "r²SCAN": 0.6}, "phonon_energy_meV": {"HSE06": 57, "DD-r²SCAN": 60, "HISS": 64, "r²SCAN": 51}, "Huang_Rhys_factor": {"HSE06": 11.0, "DD-r²SCAN": 12.0, "HISS": 12.0, "r²SCAN": 9.6}}], "electron_capture": {"reaction": "Li_Al–Y_Al(-1) + e⁻ → Li_Al–Y_Al(-2)", "centre": "repulsive", "energy_released_eV": {"HSE06": 3.69, "DD-r²SCAN": 4.21, "HISS": 4.25, "r²SCAN": 3.43}, "barrier_on_the_curves_eV": {"HSE06": "over 2.5", "DD-r²SCAN": "over 2.5", "HISS": "over 2.5", "r²SCAN": "over 2.5"}, "Marcus's_barrier_eV": {"HSE06": "over 2.5", "DD-r²SCAN": "over 2.5", "HISS": "over 2.5", "r²SCAN": "over 2.5"}, "emitted_light_eV": {"HSE06": 2.96, "DD-r²SCAN": 3.4, "HISS": 3.38, "r²SCAN": 2.83}, "its_width_at_0_K_eV": {"HSE06": 0.54, "DD-r²SCAN": 0.57, "HISS": 0.6, "r²SCAN": 0.49}, "absorbed_light_that_frees_the_carrier_eV": {"HSE06": 4.35, "DD-r²SCAN": 4.96, "HISS": 5.08, "r²SCAN": 3.95}, "doubts_on_the_cross_section": "In HSE06 the capture releases over three times its relaxation energy, where one vibration gives far too little, and other routes usually take over.", "direct_multiphonon_cross_section_at_300_K_cm²": {"HSE06": "under 1e-24", "DD-r²SCAN": "under 1e-24", "HISS": "under 1e-24", "r²SCAN": "under 1e-24"}, "in_HSE06": {"coupling_eV_per_u½Å": 0.013, "coupling_taken_at": "Li_Al–Y_Al(-2)", "Sommerfeld_factor_at_300_K": 0.0077}}, "hole_capture": {"reaction": "Li_Al–Y_Al(-2) + h⁺ → Li_Al–Y_Al(-1)", "centre": "attractive", "energy_released_eV": {"HSE06": 1.9, "DD-r²SCAN": 2.44, "HISS": 2.36, "r²SCAN": 1.47}, "barrier_rests_on_an_extended_curve_in": "HSE06, DD-r²SCAN, HISS and r²SCAN", "Marcus's_barrier_eV": {"HSE06": 0.52, "DD-r²SCAN": 0.88, "HISS": 0.67, "r²SCAN": 0.38}, "emitted_light_eV": {"HSE06": 1.24, "DD-r²SCAN": 1.69, "HISS": 1.54, "r²SCAN": 0.96}, "its_width_at_0_K_eV": {"HSE06": 0.48, "DD-r²SCAN": 0.53, "HISS": 0.57, "r²SCAN": 0.43}, "absorbed_light_that_frees_the_carrier_eV": {"HSE06": 2.64, "DD-r²SCAN": 3.25, "HISS": 3.24, "r²SCAN": 2.07}, "doubts_on_the_cross_section": "An attractive centre often captures much faster through its hydrogen-like states.", "direct_multiphonon_cross_section_at_300_K_cm²": {"HSE06": 2e-17, "DD-r²SCAN": 1.4e-19, "HISS": 3.3e-18, "r²SCAN": 1.5e-16}, "its_range_among_the_hybrids_in_decades": 2.2, "in_HSE06": {"coupling_eV_per_u½Å": 0.052, "coupling_taken_at": "Li_Al–Y_Al(-1)", "Sommerfeld_factor_at_300_K": 32.0, "coefficient_at_300_K_cm³_per_s": 1.9e-10, "cross_section_cm²": {"150 K": 2.3e-17, "450 K": 3.3e-17}, "its_activation_energy_near_300_K_eV": 0.02}}, "agreement_between_methods": {"the_level_lies": {"in the gap's lower half": "HSE06, DD-r²SCAN, HISS and r²SCAN"}, "the_lower_barrier_on_the_curves_is": {"the hole's": "HSE06, DD-r²SCAN, HISS and r²SCAN"}, "the_electron's_capture_is": {"inverted": "HSE06, DD-r²SCAN, HISS and r²SCAN"}, "the_hole's_capture_is": {"inverted": "HSE06, DD-r²SCAN, HISS and r²SCAN"}, "range_of_λ_among_the_hybrids_as_percent_of_its_mean": 20}, "atoms_in_HSE06": {"orbital_that_takes_the_carrier": "By Löwdin's projections at x = 0.5 and one k-point, which can make like atoms differ, it has 57% on N6 (mostly p), 7% on N2 (mostly p), 7% on N1 (mostly p) and 6% on Y1 (mostly d), and 3% on the half of the atoms that is furthest from the defect.", "bonds_and_near_distances_that_change_most_Å_from_-1_to_-2": ["N6–Li1 2.183 → 2.027", "N3–Li1 2.015 → 2.120", "N6–Y1 2.161 → 2.080", "Al2–N6 1.842 → 1.782", "N6–Al1 1.841 → 1.782", "N3–Y1 2.702 → 2.738"], "columns": "atom | place at x = 0, in Å from the defect's middle | move to x = 1, in Å | moments at x = 0 and 1, in μB | Bader charges likewise", "nearest_atoms": ["Li1 | 0.00 -0.89 -1.22 | 0.00 -0.07 0.19 | 0.01 0.00 | 0.86 0.86", "Y1 | 0.00 0.89 1.22 | 0.00 0.03 0.03 | 0.05 0.00 | 2.02 1.98", "N1 | -1.67 -1.81 -1.59 | -0.01 -0.01 -0.03 | 0.06 0.00 | -2.41 -2.45", "N2 | 1.67 -1.82 -1.59 | 0.01 -0.01 -0.03 | 0.06 0.00 | -2.40 -2.45", "N4 | -1.79 2.00 0.81 | -0.03 0.01 -0.01 | 0.01 0.00 | -2.35 -2.37", "N5 | 1.79 2.00 0.81 | 0.03 0.01 -0.01 | 0.01 0.00 | -2.35 -2.37", "N6 | 0.00 -1.26 0.94 | 0.00 0.10 0.05 | 0.62 0.00 | -1.74 -2.27", "N7 | 0.00 0.94 3.49 | 0.00 0.02 0.04 | 0.00 0.00 | -2.38 -2.39", "Al1 | -1.64 -1.87 1.49 | 0.07 0.05 0.00 | 0.03 0.00 | 2.48 2.48", "Al2 | 1.64 -1.87 1.49 | -0.07 0.05 0.00 | 0.03 0.00 | 2.48 2.48"]}, "curves_in_HSE06": {"columns": "x | Q in u½Å | the cell's energy in eV above its own minimum, of Li_Al–Y_Al(-1) | of Li_Al–Y_Al(-2). Brackets mark a point that the curve leaves out, as one charge's electrons are changing their state there or before it, and a dash one that wasn't obtained.", "points": ["-2.38 | -2.86 | 2.592 | 5.483", "-1.73 | -2.08 | 1.393 | 3.694", "-1.12 | -1.35 | 0.596 | 2.302", "-0.54 | -0.65 | 0.140 | 1.248", "0.00 | 0.00 | 0.000 | 0.537", "0.25 | 0.30 | 0.030 | 0.305", "0.50 | 0.60 | 0.118 | 0.137", "0.75 | 0.90 | 0.263 | 0.035", "1.00 | 1.20 | 0.460 | 0.000", "1.50 | 1.81 | (0.946) | 0.145", "2.02 | 2.43 | – | 0.607", "2.54 | 3.05 | – | 1.407", "3.08 | 3.69 | – | 2.607"]}, "host_crystal": {"primitive_cell_Å": ["3.1071 0.0000 0.0000", "-1.5536 2.6908 0.0000", "0.0000 0.0000 4.9789"], "supercell_matrix": [[-4, 0, 0], [1, -2, 2], [2, 5, 0]], "nearest_image_Å": 12.4, "means_over_directions_in_r²SCAN": {"optical_permittivity": 4.24, "static_permittivity": 8.23, "mean_longitudinal_optical_phonon_meV": 113}, "masses_of_one_band_and_valley_in_HSE06": {"electron": {"density_of_states": 0.3, "harmonic_mean": 0.3}, "hole": {"density_of_states": 1.6, "harmonic_mean": 0.64}}}, "run_times": ["HSE06 relaxation and search for lower electronic states in our DFT code, 3 runs (160 atoms): 19 to 29 s each on one H100.", "HSE06 in our DFT code: both charges' relaxations, the points of both curves, and the searches for lower electronic states (160 atoms): 116 s on one H100.", "HSE06 relaxation of the perfect supercell, and band edges in the primitive cell, in our DFT code (160 atoms): 16 s on one H200.", "HSE06 electron–phonon couplings with the band edges in our DFT code (160 atoms): 88 s on one H100.", "DD-r²SCAN in our DFT code: both charges' relaxations, the points of both curves, and the searches for lower electronic states (160 atoms): 204 s on one H100.", "DD-r²SCAN relaxation of the perfect supercell, and band edges in the primitive cell, in our DFT code (160 atoms): 17 s on one H200.", "HISS in our DFT code: both charges' relaxations, the points of both curves, and the searches for lower electronic states (160 atoms): 235 s on one H100.", "HISS relaxation of the perfect supercell, and band edges in the primitive cell, in our DFT code (160 atoms): 34 s on one H200.", "r²SCAN in our DFT code: both charges' relaxations, the points of both curves, and the searches for lower electronic states (160 atoms): 369 s on 32 vCPUs (Intel Xeon 6975P-C).", "r²SCAN relaxation of the perfect supercell, and band edges in the primitive cell, in our DFT code (160 atoms): 12 s on one H200."]}